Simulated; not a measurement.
{"material": "Ge/Si₀.₄₃₇₅Ge₀.₅₆₂₅ on Ge(110)", "family": "junctions of silicon, germanium and tin", "design": {"substrate": "Ge", "face": "110", "first": "Ge", "second": "Si0.4375Ge0.5625"}, "junction": "Ge/Si₀.₄₃₇₅Ge₀.₅₆₂₅ on Ge(110)", "substrate": "Ge", "face": "110", "method": "VASP. Each layer is strained to the substrate's lattice and relaxed in r²SCAN+rVV10. Its band edges are HSE06's, plus the shift that spin–orbit coupling gives the valence edge in r²SCAN. A superlattice of the two, relaxed in r²SCAN, lines them up. An alloy's conduction edge is the centre of its lowest unfolded valley. Its valence edge comes from the centre of its cell's three top levels, split again by the standard three-band formula, with its parents' calculated splitting under this strain and the cell's own strength of spin–orbit coupling.", "check_against_measurements": {"summary": "Against 19 measured junctions on (001), the barrier for holes missed by 0.10 eV on average, which passed narrowly. Most were measured by only one laboratory each, 17 have pure silicon as one side, and only three differ in tin, by up to 10%. The four barriers for electrons all join silicon to alloys with at most 35% germanium, so those in germanium-rich or tin alloys are unchecked, as are junctions of germanium with its tin alloys, the (110) face and the gaps.", "properties": {"barrier for holes": {"bar": "met", "least_change_taken_as_resolved": "0.2 eV"}, "barrier for electrons": {"bar": "missed, with only four measured junctions against the six needed, though those were 0.05 eV off on average", "least_change_taken_as_resolved": "0.2 eV"}}}, "limits": "The atoms are at rest and the interfaces abrupt. Each layer is taken as coherent and uniform, whether or not it could be grown so. This method's gaps are mostly too small, by up to about 0.3 eV in cubic III–V compounds, 0.5 in cubic II–VI ones and 0.9 in ZnO, so it can close a narrow gap that is really open. Against the centre of the top levels in cells of 256 atoms, in r²SCAN without spin–orbit coupling, an alloy's valence edge was mostly within 0.04 eV, but up to 0.12 too low in alloys of very unlike anions, whose highest, partly localised level lay up to 0.18 above it. The small cell also mixes the valleys, so the conduction edge can lie 0.3 eV above the cell's lowest level, and is then uncertain by about 0.1.", "definition": "A barrier is the step in energy that a carrier meets in passing from the first layer into the second, as the mean of the superlattice's two interfaces. For electrons it is the second layer's conduction edge less the first's, and for holes the first layer's valence edge less the second's.", "barriers_eV": {"HSE06": {"electrons": -0.103, "holes": 0.212}, "HSE06 with spin–orbit coupling": {"electrons": -0.103, "holes": 0.282}}, "alignment_as_calculated": "of type II, with electrons in the second layer and holes in the first, whose edges lie 0.61 eV apart, though its smaller barrier is near enough to zero for the method's error to change the type", "first_layer": {"material": "Ge", "cell": "four atoms", "unstrained_a_by_Vegards_law_A": 5.65, "mean_strain_in_plane_percent": 0.0, "strain_along_growth_axis_percent": -0.0, "mean_tensile_stress_in_plane_GPa": -0.1, "mean_bond_lengths_A": {"Ge–Ge": 2.447}, "band_gap_eV": {"HSE06": 0.812, "HSE06 with spin–orbit coupling": 0.716}, "HSE06_valleys_above_conduction_edge_eV": {"L": [-0.0, -0.0, 0.0, 0.0], "Γ": [0.09], "Δ": [0.24, 0.24, 0.24], "X": [0.44, 0.44, 0.44]}, "r2SCAN_splitting_of_top_two_valence_bands_eV": 0.0, "structure_before_relaxing": {"cell_A": [[3.995, 0.0, 0.0], [0.0, 5.65, 0.0], [0.0, 0.0, 3.995]], "symbols": ["Ge", "Ge", "Ge", "Ge"], "positions_A": [[0.0, 0.0, 0.999], [0.0, 1.412, 2.996], [1.998, 2.825, 2.996], [1.998, 4.238, 0.999]]}, "structure_after_relaxing": {"cell_A": [[3.995, 0.0, 0.0], [0.0, 5.65, 0.0], [0.0, 0.0, 3.995]], "symbols": ["Ge", "Ge", "Ge", "Ge"], "positions_A": [[0.0, 0.0, 0.999], [0.0, 1.412, 2.996], [1.998, 2.825, 2.996], [1.998, 4.238, 0.999]]}}, "second_layer": {"material": "Si0.4375Ge0.5625", "cell": "one special quasirandom structure of 32 atoms", "unstrained_a_by_Vegards_law_A": 5.555, "mean_strain_in_plane_percent": 1.71, "strain_along_growth_axis_percent": -0.91, "mean_tensile_stress_in_plane_GPa": 3.5, "mean_bond_lengths_A": {"Ge–Ge": 2.464, "Si–Ge": 2.419, "Si–Si": 2.383}, "band_gap_eV": {"HSE06": 0.921, "HSE06 with spin–orbit coupling": 0.894}, "HSE06_valleys_above_conduction_edge_eV": {"Δ": [0.0, 0.0, 0.04], "X": [0.14, 0.14, 0.06], "L": [0.09, 0.1, 0.36, 0.34], "Γ": [0.9]}, "splitting_of_top_two_valence_bands_from_its_parents_under_this_strain_eV": 0.17, "small_cells_own_highest_level_above_the_valence_edge_eV": 0.021, "structure_before_relaxing": {"cell_A": [[7.99, 0.0, 0.0], [0.0, 11.3, 0.0], [0.0, 0.0, 7.776]], "symbols": ["Si", "Ge", "Ge", "Si", "Ge", "Si", "Ge", "Si", "Si", "Si", "Ge", "Si", "Ge", "Si", "Ge", "Ge", "Ge", "Ge", "Si", "Si", "Ge", "Ge", "Si", "Ge", "Ge", "Ge", "Si", "Ge", "Ge", "Si", "Si", "Ge"], "positions_A": [[0.0, 0.0, 0.972], [0.0, 1.412, 2.916], [1.998, 2.825, 2.916], [1.998, 4.238, 0.972], [0.0, 0.0, 4.86], [0.0, 1.412, 6.804], [1.998, 2.825, 6.804], [1.998, 4.238, 4.86], [0.0, 5.65, 0.972], [0.0, 7.062, 2.916], [1.998, 8.475, 2.916], [1.998, 9.888, 0.972], [0.0, 5.65, 4.86], [0.0, 7.062, 6.804], [1.998, 8.475, 6.804], [1.998, 9.888, 4.86], [3.995, 0.0, 0.972], [3.995, 1.412, 2.916], [5.993, 2.825, 2.916], [5.993, 4.238, 0.972], [3.995, 0.0, 4.86], [3.995, 1.412, 6.804], [5.993, 2.825, 6.804], [5.993, 4.238, 4.86], [3.995, 5.65, 0.972], [3.995, 7.062, 2.916], [5.993, 8.475, 2.916], [5.993, 9.888, 0.972], [3.995, 5.65, 4.86], [3.995, 7.062, 6.804], [5.993, 8.475, 6.804], [5.993, 9.888, 4.86]]}, "structure_after_relaxing": {"cell_A": [[7.99, 0.0, 0.0], [0.0, 11.3, 0.0], [0.0, 0.0, 7.785]], "symbols": ["Si", "Ge", "Ge", "Si", "Ge", "Si", "Ge", "Si", "Si", "Si", "Ge", "Si", "Ge", "Si", "Ge", "Ge", "Ge", "Ge", "Si", "Si", "Ge", "Ge", "Si", "Ge", "Ge", "Ge", "Si", "Ge", "Ge", "Si", "Si", "Ge"], "positions_A": [[0.014, -0.007, 0.944], [-0.024, 1.428, 2.885], [1.989, 2.874, 2.912], [1.966, 4.291, 0.965], [-0.017, 0.019, 4.896], [-0.023, 1.426, 6.846], [1.959, 2.845, 6.82], [1.985, 4.265, 4.874], [-0.013, 5.643, 0.972], [-0.023, 7.054, 2.886], [1.957, 8.47, 2.881], [1.963, 9.917, 0.964], [0.016, 5.669, 4.865], [-0.024, 7.052, 6.843], [1.989, 8.439, 6.85], [1.985, 9.894, 4.874], [3.978, -0.038, 0.972], [4.019, 1.456, 2.904], [6.002, 2.843, 2.882], [6.028, 4.236, 0.966], [4.013, -0.008, 4.865], [4.02, 1.454, 6.826], [6.031, 2.816, 6.851], [6.006, 4.208, 4.873], [4.01, 5.612, 0.942], [4.018, 7.082, 2.905], [6.031, 8.439, 2.909], [6.028, 9.862, 0.964], [3.979, 5.642, 4.896], [4.017, 7.077, 6.825], [6.0, 8.41, 6.821], [6.007, 9.831, 4.873]]}}, "superlattice_before_relaxing": {"cell_A": [[7.99, 0.0, 0.0], [0.0, 11.3, 0.0], [0.0, 0.0, 31.55]], "symbols": ["Ge", "Ge", "Ge", "Ge", "Ge", "Ge", "Ge", "Ge", "Ge", "Ge", "Ge", "Ge", "Ge", "Ge", "Ge", "Ge", "Ge", "Ge", "Ge", "Ge", "Ge", "Ge", "Ge", "Ge", "Ge", "Ge", "Ge", "Ge", "Ge", "Ge", "Ge", "Ge", "Ge", "Ge", "Ge", "Ge", "Ge", "Ge", "Ge", "Ge", "Ge", "Ge", "Ge", "Ge", "Ge", "Ge", "Ge", "Ge", "Ge", "Ge", "Ge", "Ge", "Ge", "Ge", "Ge", "Ge", "Ge", "Ge", "Ge", "Ge", "Ge", "Ge", "Ge", "Ge", "Si", "Ge", "Ge", "Si", "Ge", "Si", "Ge", "Si", "Si", "Si", "Ge", "Si", "Ge", "Si", "Ge", "Ge", "Ge", "Ge", "Si", "Si", "Ge", "Ge", "Si", "Ge", "Ge", "Ge", "Si", "Ge", "Ge", "Si", "Si", "Ge", "Si", "Ge", "Ge", "Si", "Ge", "Si", "Ge", "Si", "Si", "Si", "Ge", "Si", "Ge", "Si", "Ge", "Ge", "Ge", "Ge", "Si", "Si", "Ge", "Ge", "Si", "Ge", "Ge", "Ge", "Si", "Ge", "Ge", "Si", "Si", "Ge"], "positions_A": [[7.99, 0.0, 0.999], [7.99, 1.412, 2.996], [1.998, 2.825, 2.996], [1.998, 4.238, 0.999], [7.99, 0.0, 4.994], [7.99, 1.412, 6.992], [1.998, 2.825, 6.992], [1.998, 4.238, 4.994], [7.99, 0.0, 8.989], [7.99, 1.412, 10.987], [1.998, 2.825, 10.987], [1.998, 4.238, 8.989], [7.99, 0.0, 12.984], [7.99, 1.412, 14.982], [1.998, 2.825, 14.982], [1.998, 4.238, 12.984], [7.99, 5.65, 0.999], [7.99, 7.062, 2.996], [1.998, 8.475, 2.996], [1.998, 9.888, 0.999], [7.99, 5.65, 4.994], [7.99, 7.062, 6.992], [1.998, 8.475, 6.992], [1.998, 9.888, 4.994], [7.99, 5.65, 8.989], [7.99, 7.062, 10.987], [1.998, 8.475, 10.987], [1.998, 9.888, 8.989], [7.99, 5.65, 12.984], [7.99, 7.062, 14.982], [1.998, 8.475, 14.982], [1.998, 9.888, 12.984], [3.995, 0.0, 0.999], [3.995, 1.412, 2.996], [5.993, 2.825, 2.996], [5.993, 4.238, 0.999], [3.995, 0.0, 4.994], [3.995, 1.412, 6.992], [5.993, 2.825, 6.992], [5.993, 4.238, 4.994], [3.995, 0.0, 8.989], [3.995, 1.412, 10.987], [5.993, 2.825, 10.987], [5.993, 4.238, 8.989], [3.995, 0.0, 12.984], [3.995, 1.412, 14.982], [5.993, 2.825, 14.982], [5.993, 4.238, 12.984], [3.995, 5.65, 0.999], [3.995, 7.062, 2.996], [5.993, 8.475, 2.996], [5.993, 9.888, 0.999], [3.995, 5.65, 4.994], [3.995, 7.062, 6.992], [5.993, 8.475, 6.992], [5.993, 9.888, 4.994], [3.995, 5.65, 8.989], [3.995, 7.062, 10.987], [5.993, 8.475, 10.987], [5.993, 9.888, 8.989], [3.995, 5.65, 12.984], [3.995, 7.062, 14.982], [5.993, 8.475, 14.982], [5.993, 9.888, 12.984], [0.014, 11.293, 16.924], [7.966, 1.428, 18.866], [1.989, 2.874, 18.892], [1.966, 4.291, 16.946], [7.973, 0.019, 20.877], [7.967, 1.426, 22.826], [1.959, 2.845, 22.801], [1.985, 4.265, 20.855], [7.977, 5.643, 16.953], [7.967, 7.054, 18.867], [1.957, 8.47, 18.861], [1.963, 9.917, 16.944], [0.016, 5.669, 20.846], [7.967, 7.052, 22.824], [1.989, 8.439, 22.831], [1.985, 9.894, 20.855], [3.978, 11.262, 16.953], [4.019, 1.456, 18.885], [6.002, 2.843, 18.863], [6.028, 4.236, 16.947], [4.013, 11.292, 20.846], [4.02, 1.454, 22.806], [6.031, 2.816, 22.831], [6.006, 4.208, 20.854], [4.01, 5.612, 16.923], [4.018, 7.082, 18.886], [6.031, 8.439, 18.889], [6.028, 9.862, 16.945], [3.979, 5.642, 20.876], [4.017, 7.077, 22.806], [6.0, 8.41, 22.802], [6.007, 9.831, 20.853], [0.014, 11.293, 24.709], [7.966, 1.428, 26.65], [1.989, 2.874, 26.677], [1.966, 4.291, 24.731], [7.973, 0.019, 28.662], [7.967, 1.426, 30.611], [1.959, 2.845, 30.586], [1.985, 4.265, 28.639], [7.977, 5.643, 24.737], [7.967, 7.054, 26.651], [1.957, 8.47, 26.646], [1.963, 9.917, 24.729], [0.016, 5.669, 28.63], [7.967, 7.052, 30.608], [1.989, 8.439, 30.616], [1.985, 9.894, 28.639], [3.978, 11.262, 24.738], [4.019, 1.456, 26.67], [6.002, 2.843, 26.647], [6.028, 4.236, 24.731], [4.013, 11.292, 28.63], [4.02, 1.454, 30.591], [6.031, 2.816, 30.616], [6.006, 4.208, 28.638], [4.01, 5.612, 24.708], [4.018, 7.082, 26.67], [6.031, 8.439, 26.674], [6.028, 9.862, 24.729], [3.979, 5.642, 28.661], [4.017, 7.077, 30.591], [6.0, 8.41, 30.586], [6.007, 9.831, 28.638]]}, "superlattice_after_relaxing": {"cell_A": [[7.99, 0.0, 0.0], [0.0, 11.3, 0.0], [0.0, 0.0, 31.55]], "symbols": ["Ge", "Ge", "Ge", "Ge", "Ge", "Ge", "Ge", "Ge", "Ge", "Ge", "Ge", "Ge", "Ge", "Ge", "Ge", "Ge", "Ge", "Ge", "Ge", "Ge", "Ge", "Ge", "Ge", "Ge", "Ge", "Ge", "Ge", "Ge", "Ge", "Ge", "Ge", "Ge", "Ge", "Ge", "Ge", "Ge", "Ge", "Ge", "Ge", "Ge", "Ge", "Ge", "Ge", "Ge", "Ge", "Ge", "Ge", "Ge", "Ge", "Ge", "Ge", "Ge", "Ge", "Ge", "Ge", "Ge", "Ge", "Ge", "Ge", "Ge", "Ge", "Ge", "Ge", "Ge", "Si", "Ge", "Ge", "Si", "Ge", "Si", "Ge", "Si", "Si", "Si", "Ge", "Si", "Ge", "Si", "Ge", "Ge", "Ge", "Ge", "Si", "Si", "Ge", "Ge", "Si", "Ge", "Ge", "Ge", "Si", "Ge", "Ge", "Si", "Si", "Ge", "Si", "Ge", "Ge", "Si", "Ge", "Si", "Ge", "Si", "Si", "Si", "Ge", "Si", "Ge", "Si", "Ge", "Ge", "Ge", "Ge", "Si", "Si", "Ge", "Ge", "Si", "Ge", "Ge", "Ge", "Si", "Ge", "Ge", "Si", "Si", "Ge"], "positions_A": [[7.982, 0.014, 0.97], [7.988, 1.41, 2.986], [1.997, 2.829, 2.985], [1.994, 4.253, 0.99], [7.991, 0.004, 4.99], [7.99, 1.414, 6.991], [1.997, 2.828, 6.993], [1.998, 4.236, 4.99], [7.989, 0.003, 8.991], [7.99, 1.414, 10.992], [1.998, 2.826, 10.992], [1.997, 4.239, 8.993], [7.992, 0.006, 12.992], [7.993, 1.396, 15.009], [1.985, 2.848, 15.017], [1.995, 4.232, 12.994], [7.983, 5.67, 0.975], [7.987, 7.064, 2.991], [1.996, 8.48, 3.0], [1.993, 9.891, 1.0], [7.991, 5.651, 4.99], [7.99, 7.062, 6.992], [1.997, 8.476, 6.996], [1.998, 9.888, 4.999], [7.989, 5.654, 8.995], [7.989, 7.066, 10.997], [1.998, 8.478, 10.993], [1.997, 9.888, 8.994], [7.993, 5.651, 12.995], [7.992, 7.034, 15.016], [1.985, 8.489, 15.009], [1.996, 9.886, 12.995], [4.002, -0.007, 1.004], [3.998, 1.41, 2.998], [5.993, 2.83, 2.987], [5.998, 4.224, 0.97], [3.994, 0.005, 4.999], [3.995, 1.415, 6.996], [5.993, 2.828, 6.993], [5.992, 4.238, 4.99], [3.995, 0.001, 8.99], [3.995, 1.411, 10.987], [5.991, 2.828, 10.998], [5.993, 4.238, 8.995], [3.993, 0.011, 12.991], [3.993, 1.43, 14.988], [6.005, 2.839, 15.022], [5.994, 4.236, 13.003], [4.005, 5.661, 0.979], [3.998, 7.063, 2.99], [5.994, 8.482, 2.992], [5.996, 9.86, 0.967], [3.994, 5.652, 4.989], [3.995, 7.063, 6.989], [5.993, 8.477, 6.989], [5.992, 9.892, 4.991], [3.995, 5.652, 8.988], [3.995, 7.062, 10.986], [5.991, 8.48, 10.991], [5.993, 9.888, 8.989], [3.991, 5.654, 12.986], [3.991, 7.067, 14.983], [6.002, 8.466, 14.983], [5.993, 9.89, 12.991], [0.02, 11.28, 16.951], [7.968, 1.431, 18.873], [1.989, 2.871, 18.902], [1.967, 4.278, 16.955], [7.972, 0.016, 20.879], [7.967, 1.425, 22.826], [1.958, 2.843, 22.799], [1.985, 4.267, 20.857], [7.983, 5.624, 16.976], [7.97, 7.051, 18.87], [1.958, 8.463, 18.855], [1.965, 9.915, 16.943], [0.016, 5.669, 20.85], [7.967, 7.051, 22.825], [1.989, 8.437, 22.827], [1.984, 9.891, 20.848], [3.973, 11.268, 16.947], [4.018, 1.459, 18.882], [6.003, 2.841, 18.869], [6.024, 4.249, 16.974], [4.015, 11.287, 20.839], [4.021, 1.452, 22.802], [6.032, 2.814, 22.83], [6.007, 4.207, 20.857], [4.003, 5.6, 16.943], [4.017, 7.082, 18.891], [6.031, 8.432, 18.893], [6.026, 9.886, 16.977], [3.98, 5.64, 20.88], [4.018, 7.076, 22.809], [6.0, 8.407, 22.805], [6.009, 9.825, 20.856], [0.014, 11.291, 24.706], [7.966, 1.427, 26.645], [1.988, 2.875, 26.672], [1.965, 4.289, 24.726], [7.971, 0.015, 28.655], [7.964, 1.442, 30.585], [1.968, 2.824, 30.551], [1.986, 4.269, 28.632], [7.977, 5.639, 24.731], [7.967, 7.049, 26.642], [1.955, 8.466, 26.639], [1.962, 9.916, 24.724], [0.014, 5.669, 28.622], [7.966, 7.078, 30.578], [1.998, 8.424, 30.59], [1.986, 9.895, 28.631], [3.977, 11.262, 24.737], [4.02, 1.457, 26.67], [6.003, 2.842, 26.636], [6.028, 4.234, 24.725], [4.016, 11.281, 28.625], [4.023, 1.441, 30.585], [6.022, 2.804, 30.577], [6.006, 4.209, 28.621], [4.01, 5.61, 24.709], [4.019, 7.081, 26.672], [6.033, 8.434, 26.671], [6.028, 9.86, 24.73], [3.983, 5.637, 28.662], [4.021, 7.074, 30.59], [5.993, 8.416, 30.584], [6.007, 9.827, 28.632]]}, "run_times": ["r²SCAN+rVV10 relaxation of a strained layer in VASP, 2 runs (4 to 32 atoms): 65 to 1,194 s each on 16 vCPUs (Intel Xeon).", "r²SCAN and HSE06 levels of a strained layer in VASP, 2 runs (4 to 32 atoms): 246 to 1,545 s each on 16 vCPUs (Intel Xeon).", "r²SCAN levels of a strained layer, without and with spin–orbit coupling, in VASP, 2 runs (4 to 32 atoms): 62 to 474 s each on 16 vCPUs (AMD EPYC, Intel Xeon).", "r²SCAN relaxation of the superlattice in VASP, 2 runs (128 atoms): 5,092 to 14,377 s each on 60 vCPUs (AMD EPYC)."]}